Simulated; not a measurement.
{"material": "amorphous Sc₂Si₂O₇ on GaAs", "family": "amorphous insulators on silicon, germanium and other cubic channels", "design": {"channel": "GaAs", "host": "Si", "guest": "Sc", "share": 0.5, "nitrogen": 0}, "what": "one periodic stack of amorphous Sc₂Si₂O₇ and GaAs(001), with two interfaces", "formula": "Ga48Sc26As40O103Si26", "method": "A stack is periodic, with two abrupt interfaces on GaAs(001), and has no native oxide, interlayer, hydrogen or fixed charge. Both of the channel's faces end in Ga. The insulator has just enough extra anions to take the electrons of the faces' cut bonds. The insulator was melted and quenched between the faces by the learned potential PET-MAD, with every mass set to 25 u, under restraints that keep the channel whole, its back bonds free of anions, the anions apart and the film unpolarised. Then r²SCAN relaxed it for up to about eight steps at one k-point, with the channel's inner planes held, and lined up the two sides by the potentials at their atoms. The insulator's edges are medians over 6 cells of the glass alone, which PET-MAD quenched and r²SCAN relaxed. They are from PBE0 with 1/ε∞ of exact exchange, in one snapshot of PET-MAD's zero-point and 300 K vibrations. The channel's edges are HSE06's at r²SCAN's lattice, with the valence edge raised as spin–orbit coupling raises r²SCAN's. The code is our DFT code, but for the channel's lattice and spin–orbit shift and the glass's ε∞, which are VASP's.", "check_against_measurements": {"summary": "This method failed its check, against internal photoemission from one group on 12 channels and photoemission from seven groups on silicon. Between channels, a change in the insulator's conduction edge over the channel's valence edge was 0.68 eV off (root mean square), where 0.5 was allowed and predicting no change gives 0.70. A change of insulator was 0.69 eV off for electrons, against 0.64, and 0.87 for holes, against 0.92. Without silica, both were about twice as far off as predicting no change. Against internal photoemission, the conduction edges of insulators other than silica lay 0.5 eV too low on silicon, on average, and 0.5 eV too high on germanium. Barriers for holes were 0.7 eV too high on average, and Al₂O₃'s and HfO₂'s on silicon 0.9 to 2.3 eV too high. Nine of the alloy channels weren't compared, SiGe among them. The channel's gap, which the barrier for electrons subtracts, is unchecked, as are the density, the permittivity and the bonds.", "properties": {}}, "caveats": ["The potential feels no long-range field, and it sets where the ions near the interface end up, and so the interface's dipole. Melting eight pairs again in r²SCAN moved their mean barriers by up to 0.7 eV, and the standard errors leave that out.", "A stack has a gap if r²SCAN gives it over 0.3 eV at its one k-point. The others are averaged in, and the mean is unsound if they are the majority.", "By our own rule, a cell is partly crystallised if its cations' strongest Bragg peak is over half a perfect crystal's. Glassy ones have 0.15 to 0.4 of it, and some lie between.", "The hybrid's gaps of these glasses can miss those of real films by about 2 eV either way. Silica's is 9.9 eV against a measured 8.9 (Afanas'ev and Stesmans, 2000)."], "this_stack": {"electron_barrier_ev": 2.726, "hole_barrier_ev": 3.504, "r2scan_gap_at_one_k_point_ev": 1.807}, "mean_of_all_stacks": {"electron_barrier_ev": 2.485, "hole_barrier_ev": 3.744, "percent_with_a_gap": 100.0}, "partly_crystallised": false, "strongest_bragg_peak_of_the_cations": 0.185, "mean_atom_of_the_channel_faces": {"bonds_to_insulator_anions": 2.062, "bonds_to_insulator_cations": 0.062, "bonds_along_the_face": 0.0, "share_with_under_four_bonds": 0.0}, "largest_force_left_ev_angstrom": 0.032, "quench_ps": 13.8, "structure_from_learned_potential": {"lattice_angstrom": [[11.336, 0.0, 0.0], [0.0, 11.336, 0.0], [0.0, 0.0, 32.725]], "sites_fractional": [["Ga", 0.9853, 0.9894, 0.4349], ["Ga", 0.2767, 0.2616, 0.4372], ["Ga", 0.0002, 0.4841, 0.4362], ["Ga", 0.2761, 0.7828, 0.4379], ["Ga", 0.502, 0.9638, 0.4312], ["Ga", 0.7682, 0.3026, 0.4327], ["Ga", 0.478, 0.4678, 0.4312], ["Ga", 0.769, 0.7694, 0.4278], ["As", 0.1382, 0.3759, 0.3926], ["As", 0.3853, 0.1195, 0.3939], ["As", 0.1314, 0.8848, 0.391], ["As", 0.3757, 0.6289, 0.3941], ["As", 0.6263, 0.3832, 0.3857], ["As", 0.8762, 0.1391, 0.3943], ["As", 0.6332, 0.8724, 0.3828], ["As", 0.8911, 0.6282, 0.3918], ["Ga", 0.006, 0.2534, 0.3484], ["Ga", 0.253, 0.0065, 0.3472], ["Ga", 0.0098, 0.7559, 0.3471], ["Ga", 0.2522, 0.5066, 0.3479], ["Ga", 0.5024, 0.2467, 0.3468], ["Ga", 0.7576, 0.012, 0.3464], ["Ga", 0.4992, 0.7451, 0.3459], ["Ga", 0.757, 0.5103, 0.3462], ["As", 0.125, 0.125, 0.3031], ["As", 0.375, 0.375, 0.3031], ["As", 0.125, 0.625, 0.3031], ["As", 0.375, 0.875, 0.3031], ["As", 0.625, 0.125, 0.3031], ["As", 0.875, 0.375, 0.3031], ["As", 0.625, 0.625, 0.3031], ["As", 0.875, 0.875, 0.3031], ["Ga", 0.0, 0.0, 0.2598], ["Ga", 0.25, 0.25, 0.2598], ["Ga", 0.0, 0.5, 0.2598], ["Ga", 0.25, 0.75, 0.2598], ["Ga", 0.5, 0.0, 0.2598], ["Ga", 0.75, 0.25, 0.2598], ["Ga", 0.5, 0.5, 0.2598], ["Ga", 0.75, 0.75, 0.2598], ["As", 0.125, 0.375, 0.2165], ["As", 0.375, 0.125, 0.2165], ["As", 0.125, 0.875, 0.2165], ["As", 0.375, 0.625, 0.2165], ["As", 0.625, 0.375, 0.2165], ["As", 0.875, 0.125, 0.2165], ["As", 0.625, 0.875, 0.2165], ["As", 0.875, 0.625, 0.2165], ["Ga", 0.0, 0.25, 0.1732], ["Ga", 0.25, 0.0, 0.1732], ["Ga", 0.0, 0.75, 0.1732], ["Ga", 0.25, 0.5, 0.1732], ["Ga", 0.5, 0.25, 0.1732], ["Ga", 0.75, 0.0, 0.1732], ["Ga", 0.5, 0.75, 0.1732], ["Ga", 0.75, 0.5, 0.1732], ["As", 0.125, 0.125, 0.1299], ["As", 0.375, 0.375, 0.1299], ["As", 0.125, 0.625, 0.1299], ["As", 0.375, 0.875, 0.1299], ["As", 0.625, 0.125, 0.1299], ["As", 0.875, 0.375, 0.1299], ["As", 0.625, 0.625, 0.1299], ["As", 0.875, 0.875, 0.1299], ["Ga", 0.9953, 0.0045, 0.0869], ["Ga", 0.2492, 0.2499, 0.0855], ["Ga", 0.9955, 0.5, 0.0854], ["Ga", 0.2461, 0.758, 0.0882], ["Ga", 0.5003, 0.0048, 0.0846], ["Ga", 0.7499, 0.2505, 0.0815], ["Ga", 0.5057, 0.4981, 0.0862], ["Ga", 0.747, 0.7543, 0.0858], ["As", 0.124, 0.375, 0.0421], ["As", 0.3719, 0.135, 0.0372], ["As", 0.126, 0.8884, 0.0442], ["As", 0.3729, 0.6293, 0.0495], ["As", 0.6195, 0.3852, 0.0341], ["As", 0.8829, 0.1216, 0.0372], ["As", 0.6156, 0.871, 0.0439], ["As", 0.8738, 0.6278, 0.0411], ["Ga", 0.0347, 0.2322, 0.9941], ["Ga", 0.2371, 0.0134, 0.9946], ["Ga", 0.0242, 0.7391, 0.0042], ["Ga", 0.2416, 0.5235, 0.0051], ["Ga", 0.4494, 0.3009, 0.9921], ["Ga", 0.7424, 0.989, 0.9996], ["Ga", 0.4824, 0.7304, 0.9968], ["Ga", 0.7334, 0.535, 0.9918], ["O", 0.9368, 0.0407, 0.9426], ["Sc", 0.2959, 0.8921, 0.7795], ["Si", 0.281, 0.2981, 0.7772], ["O", 0.5471, 0.757, 0.6774], ["O", 0.3224, 0.4099, 0.9697], ["O", 0.1516, 0.7161, 0.4628], ["Si", 0.0983, 0.2125, 0.7239], ["Sc", 0.2033, 0.7435, 0.935], ["O", 0.9308, 0.9235, 0.7935], ["O", 0.9228, 0.5702, 0.8713], ["O", 0.467, 0.62, 0.6108], ["O", 0.2243, 0.5441, 0.601], ["O", 0.9705, 0.2978, 0.9488], ["Si", 0.065, 0.1816, 0.5873], ["O", 0.4272, 0.0119, 0.8058], ["Sc", 0.802, 0.8407, 0.8349], ["Si", 0.4902, 0.862, 0.703], ["Si", 0.3415, 0.5695, 0.6298], ["Si", 0.2674, 0.4225, 0.9213], ["O", 0.5364, 0.1783, 0.7406], ["O", 0.3983, 0.2089, 0.5453], ["O", 0.8034, 0.5332, 0.9401], ["O", 0.001, 0.3035, 0.7479], ["O", 0.3576, 0.4275, 0.6421], ["Si", 0.7502, 0.2179, 0.5191], ["Sc", 0.6586, 0.7706, 0.9379], ["O", 0.2762, 0.734, 0.8028], ["Si", 0.5942, 0.1489, 0.9322], ["Si", 0.07, 0.6763, 0.5008], ["O", 0.0456, 0.6939, 0.8117], ["O", 0.1684, 0.1396, 0.9611], ["O", 0.0564, 0.0487, 0.6056], ["O", 0.5205, 0.4045, 0.5667], ["O", 0.8498, 0.5626, 0.697], ["Si", 0.7532, 0.9708, 0.4905], ["O", 0.6752, 0.2201, 0.8388], ["O", 0.6536, 0.4329, 0.8686], ["Sc", 0.5817, 0.0393, 0.7718], ["O", 0.9987, 0.2901, 0.6104], ["O", 0.1525, 0.7217, 0.8797], ["O", 0.2017, 0.2337, 0.5911], ["Si", 0.8, 0.0074, 0.6513], ["Si", 0.1265, 0.1108, 0.507], ["O", 0.5757, 0.9037, 0.7389], ["O", 0.3025, 0.0685, 0.8924], ["O", 0.0346, 0.1771, 0.5389], ["O", 0.7338, 0.8891, 0.5307], ["O", 0.8268, 0.3126, 0.5457], ["Si", 0.0259, 0.9143, 0.6211], ["O", 0.1397, 0.2807, 0.6834], ["O", 0.2275, 0.0576, 0.5386], ["O", 0.7355, 0.5651, 0.5251], ["Si", 0.4693, 0.2755, 0.7149], ["O", 0.0466, 0.5441, 0.6514], ["O", 0.1632, 0.9033, 0.8278], ["Si", 0.922, 0.9032, 0.9323], ["Si", 0.3005, 0.1404, 0.5705], ["O", 0.1536, 0.901, 0.7391], ["O", 0.4018, 0.2056, 0.6758], ["Sc", 0.5074, 0.3117, 0.5168], ["Si", 0.6268, 0.6114, 0.4963], ["O", 0.6291, 0.6585, 0.9851], ["Si", 0.439, 0.0938, 0.647], ["O", 0.5511, 0.1556, 0.6233], ["O", 0.2054, 0.1875, 0.7559], ["Sc", 0.8473, 0.1881, 0.7231], ["Sc", 0.0221, 0.9964, 0.8417], ["O", 0.8819, 0.1146, 0.847], ["O", 0.4001, 0.3476, 0.4602], ["O", 0.9646, 0.824, 0.5888], ["O", 0.8139, 0.0977, 0.5016], ["O", 0.8151, 0.3092, 0.6779], ["O", 0.0222, 0.7323, 0.7038], ["O", 0.3467, 0.2551, 0.8174], ["O", 0.6847, 0.4269, 0.6226], ["O", 0.6407, 0.0822, 0.9717], ["Sc", 0.9178, 0.1803, 0.9067], ["O", 0.02, 0.8117, 0.9512], ["Sc", 0.8216, 0.2912, 0.6158], ["O", 0.6606, 0.7172, 0.4657], ["O", 0.495, 0.2473, 0.9425], ["O", 0.9581, 0.4827, 0.7979], ["O", 0.3709, 0.6536, 0.9572], ["O", 0.7714, 0.0544, 0.6959], ["Sc", 0.5747, 0.7916, 0.6205], ["O", 0.8647, 0.3373, 0.8777], ["O", 0.1426, 0.6405, 0.9836], ["O", 0.138, 0.8391, 0.6372], ["Sc", 0.9889, 0.9106, 0.7349], ["O", 0.5633, 0.4968, 0.478], ["O", 0.798, 0.8745, 0.9578], ["O", 0.3433, 0.0693, 0.611], ["O", 0.6797, 0.2758, 0.4804], ["O", 0.5346, 0.0623, 0.8974], ["O", 0.295, 0.654, 0.6659], ["O", 0.7652, 0.1451, 0.7732], ["O", 0.3715, 0.3449, 0.7417], ["O", 0.8021, 0.1143, 0.6157], ["Sc", 0.5086, 0.3419, 0.627], ["O", 0.2612, 0.2879, 0.9039], ["O", 0.271, 0.9052, 0.954], ["Si", 0.9387, 0.605, 0.8235], ["Sc", 0.8434, 0.7355, 0.5562], ["Si", 0.0528, 0.4308, 0.7661], ["Sc", 0.4202, 0.1316, 0.8494], ["Sc", 0.156, 0.3957, 0.6384], ["O", 0.3766, 0.7619, 0.8915], ["O", 0.5398, 0.675, 0.5294], ["Si", 0.9893, 0.5929, 0.6949], ["O", 0.5149, 0.8516, 0.9561], ["O", 0.7022, 0.6975, 0.5962], ["O", 0.5644, 0.6292, 0.9062], ["O", 0.8121, 0.6693, 0.8154], ["O", 0.8758, 0.3991, 0.459], ["Si", 0.7623, 0.1156, 0.8212], ["O", 0.6383, 0.1786, 0.5462], ["Sc", 0.6403, 0.0416, 0.5853], ["O", 0.1407, 0.693, 0.5424], ["O", 0.7261, 0.7676, 0.8826], ["O", 0.4703, 0.97, 0.668], ["O", 0.1821, 0.207, 0.4769], ["Sc", 0.084, 0.6591, 0.597], ["Si", 0.1641, 0.755, 0.8324], ["O", 0.5245, 0.9108, 0.5716], ["O", 0.7001, 0.926, 0.6296], ["Sc", 0.4078, 0.9226, 0.9149], ["O", 0.0086, 0.1002, 0.7193], ["O", 0.1359, 0.4742, 0.9227], ["O", 0.4063, 0.8626, 0.4632], ["O", 0.9352, 0.7271, 0.5025], ["O", 0.3557, 0.512, 0.8961], ["O", 0.0681, 0.5203, 0.7287], ["Sc", 0.7316, 0.5857, 0.8797], ["O", 0.0603, 0.0078, 0.4828], ["O", 0.6126, 0.9835, 0.4759], ["Sc", 0.8934, 0.4746, 0.5236], ["O", 0.5584, 0.3671, 0.6907], ["Sc", 0.7224, 0.4541, 0.6826], ["O", 0.0416, 0.5316, 0.4893], ["Sc", 0.6107, 0.5552, 0.5799], ["Si", 0.7226, 0.3137, 0.8741], ["Si", 0.2023, 0.1578, 0.9108], ["O", 0.6942, 0.988, 0.8221], ["Sc", 0.2039, 0.78, 0.692], ["O", 0.3598, 0.8398, 0.7218], ["Sc", 0.5376, 0.8483, 0.5162], ["O", 0.0847, 0.1377, 0.8831], ["Si", 0.4238, 0.6347, 0.9101], ["O", 0.181, 0.3997, 0.7853], ["O", 0.8347, 0.911, 0.4537], ["Sc", 0.9582, 0.4567, 0.9172], ["O", 0.9271, 0.8927, 0.8814], ["O", 0.7114, 0.2218, 0.9141], ["O", 0.9271, 0.9384, 0.6574], ["O", 0.9373, 0.5776, 0.5698]]}, "structure_after_r2scan": {"lattice_angstrom": [[11.336, 0.0, 0.0], [0.0, 11.336, 0.0], [0.0, 0.0, 32.725]], "sites_fractional": [["Ga", 0.9769, 0.982, 0.4348], ["Ga", 0.2677, 0.2526, 0.4376], ["Ga", 0.9923, 0.4761, 0.4359], ["Ga", 0.2665, 0.7754, 0.4375], ["Ga", 0.4947, 0.9573, 0.4316], ["Ga", 0.7585, 0.2946, 0.433], ["Ga", 0.4693, 0.4577, 0.4312], ["Ga", 0.7608, 0.7616, 0.4282], ["As", 0.1325, 0.3698, 0.3929], ["As", 0.3806, 0.1143, 0.3942], ["As", 0.1261, 0.8811, 0.391], ["As", 0.37, 0.6223, 0.3948], ["As", 0.6203, 0.3785, 0.3857], ["As", 0.87, 0.1336, 0.3948], ["As", 0.6271, 0.8671, 0.3833], ["As", 0.8859, 0.6231, 0.3924], ["Ga", 0.0012, 0.2486, 0.3484], ["Ga", 0.2497, 0.0026, 0.347], ["Ga", 0.0057, 0.7517, 0.3472], ["Ga", 0.2481, 0.5017, 0.3479], ["Ga", 0.4983, 0.2423, 0.3466], ["Ga", 0.7528, 0.007, 0.3467], ["Ga", 0.4939, 0.7397, 0.3461], ["Ga", 0.753, 0.5064, 0.3463], ["As", 0.125, 0.125, 0.3031], ["As", 0.375, 0.375, 0.3031], ["As", 0.125, 0.625, 0.3031], ["As", 0.375, 0.875, 0.3031], ["As", 0.625, 0.125, 0.3031], ["As", 0.875, 0.375, 0.3031], ["As", 0.625, 0.625, 0.3031], ["As", 0.875, 0.875, 0.3031], ["Ga", 0.0, 0.0, 0.2598], ["Ga", 0.25, 0.25, 0.2598], ["Ga", 0.0, 0.5, 0.2598], ["Ga", 0.25, 0.75, 0.2598], ["Ga", 0.5, 0.0, 0.2598], ["Ga", 0.75, 0.25, 0.2598], ["Ga", 0.5, 0.5, 0.2598], ["Ga", 0.75, 0.75, 0.2598], ["As", 0.125, 0.375, 0.2165], ["As", 0.375, 0.125, 0.2165], ["As", 0.125, 0.875, 0.2165], ["As", 0.375, 0.625, 0.2165], ["As", 0.625, 0.375, 0.2165], ["As", 0.875, 0.125, 0.2165], ["As", 0.625, 0.875, 0.2165], ["As", 0.875, 0.625, 0.2165], ["Ga", 0.0, 0.25, 0.1732], ["Ga", 0.25, 0.0, 0.1732], ["Ga", 0.0, 0.75, 0.1732], ["Ga", 0.25, 0.5, 0.1732], ["Ga", 0.5, 0.25, 0.1732], ["Ga", 0.75, 0.0, 0.1732], ["Ga", 0.5, 0.75, 0.1732], ["Ga", 0.75, 0.5, 0.1732], ["As", 0.125, 0.125, 0.1299], ["As", 0.375, 0.375, 0.1299], ["As", 0.125, 0.625, 0.1299], ["As", 0.375, 0.875, 0.1299], ["As", 0.625, 0.125, 0.1299], ["As", 0.875, 0.375, 0.1299], ["As", 0.625, 0.625, 0.1299], ["As", 0.875, 0.875, 0.1299], ["Ga", 0.9942, 0.005, 0.0871], ["Ga", 0.2493, 0.2486, 0.0854], ["Ga", 0.9974, 0.4975, 0.0855], ["Ga", 0.2464, 0.7566, 0.0887], ["Ga", 0.5009, 0.0038, 0.0848], ["Ga", 0.7495, 0.2489, 0.0816], ["Ga", 0.5072, 0.4958, 0.0865], ["Ga", 0.7478, 0.7521, 0.086], ["As", 0.1228, 0.371, 0.0418], ["As", 0.3714, 0.1295, 0.0379], ["As", 0.1235, 0.8843, 0.0454], ["As", 0.3724, 0.6254, 0.0508], ["As", 0.6181, 0.3788, 0.0346], ["As", 0.8791, 0.1173, 0.0371], ["As", 0.615, 0.868, 0.0443], ["As", 0.8734, 0.6237, 0.0415], ["Ga", 0.0328, 0.2237, 0.9946], ["Ga", 0.2357, 0.0045, 0.9962], ["Ga", 0.0233, 0.7355, 0.0052], ["Ga", 0.2433, 0.5193, 0.0057], ["Ga", 0.4486, 0.2922, 0.9929], ["Ga", 0.7423, 0.9819, 0.9988], ["Ga", 0.4843, 0.7258, 0.9987], ["Ga", 0.7333, 0.5271, 0.993], ["O", 0.9279, 0.0338, 0.9443], ["Sc", 0.2925, 0.8735, 0.7795], ["Si", 0.2716, 0.2785, 0.7763], ["O", 0.5385, 0.7362, 0.6766], ["O", 0.3222, 0.3997, 0.9716], ["O", 0.1421, 0.7089, 0.4628], ["Si", 0.0876, 0.1932, 0.7242], ["Sc", 0.2043, 0.7355, 0.9367], ["O", 0.9275, 0.9076, 0.7943], ["O", 0.9217, 0.5582, 0.8721], ["O", 0.4559, 0.5999, 0.6098], ["O", 0.2128, 0.5207, 0.6004], ["O", 0.9667, 0.2878, 0.9493], ["Si", 0.0563, 0.1616, 0.5875], ["O", 0.4219, 0.9944, 0.8061], ["Sc", 0.8004, 0.8279, 0.8353], ["Si", 0.4818, 0.8398, 0.7029], ["Si", 0.3314, 0.5467, 0.6285], ["Si", 0.265, 0.412, 0.9237], ["O", 0.5275, 0.1573, 0.7405], ["O", 0.3919, 0.1909, 0.5472], ["O", 0.8019, 0.5264, 0.9407], ["O", 0.9904, 0.2837, 0.7487], ["O", 0.3498, 0.405, 0.6406], ["Si", 0.7409, 0.2064, 0.5191], ["Sc", 0.6594, 0.756, 0.9388], ["O", 0.2762, 0.7192, 0.8054], ["Si", 0.5913, 0.1406, 0.9317], ["Si", 0.0622, 0.6642, 0.5005], ["O", 0.046, 0.6779, 0.8131], ["O", 0.1659, 0.129, 0.9623], ["O", 0.0465, 0.029, 0.6057], ["O", 0.5117, 0.3875, 0.5653], ["O", 0.8365, 0.5433, 0.696], ["Si", 0.7458, 0.9602, 0.491], ["O", 0.6768, 0.2113, 0.8371], ["O", 0.6525, 0.4228, 0.8676], ["Sc", 0.577, 0.0192, 0.7715], ["O", 0.9896, 0.2696, 0.6108], ["O", 0.15, 0.7108, 0.8816], ["O", 0.1934, 0.2116, 0.5921], ["Si", 0.7884, 0.9883, 0.6502], ["Si", 0.1195, 0.0957, 0.5068], ["O", 0.566, 0.8816, 0.7394], ["O", 0.2983, 0.0572, 0.8939], ["O", 0.0277, 0.1603, 0.5391], ["O", 0.7283, 0.8817, 0.5322], ["O", 0.819, 0.3005, 0.5454], ["Si", 0.0167, 0.8953, 0.6219], ["O", 0.1288, 0.2628, 0.6841], ["O", 0.2199, 0.0401, 0.5381], ["O", 0.7282, 0.5529, 0.5249], ["Si", 0.4603, 0.2526, 0.7137], ["O", 0.0348, 0.5241, 0.651], ["O", 0.1602, 0.8892, 0.8283], ["Si", 0.9201, 0.8959, 0.9331], ["Si", 0.2925, 0.1202, 0.5708], ["O", 0.1462, 0.8773, 0.7401], ["O", 0.3917, 0.1816, 0.6755], ["Sc", 0.4961, 0.2951, 0.5159], ["Si", 0.6204, 0.5999, 0.4959], ["O", 0.6294, 0.6504, 0.9877], ["Si", 0.4311, 0.0711, 0.6464], ["O", 0.5429, 0.1323, 0.6227], ["O", 0.1944, 0.1671, 0.7564], ["Sc", 0.8368, 0.1689, 0.7209], ["Sc", 0.0197, 0.9853, 0.8414], ["O", 0.8799, 0.1038, 0.846], ["O", 0.3916, 0.3379, 0.461], ["O", 0.9571, 0.8029, 0.5901], ["O", 0.8059, 0.0876, 0.5015], ["O", 0.8048, 0.2906, 0.6762], ["O", 0.0108, 0.7119, 0.7036], ["O", 0.3353, 0.2378, 0.8173], ["O", 0.6732, 0.4062, 0.6213], ["O", 0.6395, 0.0734, 0.9709], ["Sc", 0.9146, 0.1704, 0.9066], ["O", 0.0214, 0.8089, 0.9524], ["Sc", 0.811, 0.2715, 0.6142], ["O", 0.6536, 0.7116, 0.4675], ["O", 0.4931, 0.2385, 0.9433], ["O", 0.9544, 0.4662, 0.7993], ["O", 0.3721, 0.6426, 0.9597], ["O", 0.7579, 0.0366, 0.6946], ["Sc", 0.563, 0.772, 0.6192], ["O", 0.8631, 0.3277, 0.8785], ["O", 0.1436, 0.6382, 0.9862], ["O", 0.1292, 0.8245, 0.6394], ["Sc", 0.9824, 0.8895, 0.7352], ["O", 0.5596, 0.486, 0.4767], ["O", 0.7971, 0.8623, 0.9585], ["O", 0.3349, 0.0457, 0.6107], ["O", 0.6691, 0.2642, 0.4807], ["O", 0.5301, 0.0543, 0.8972], ["O", 0.2833, 0.6297, 0.665], ["O", 0.7592, 0.1261, 0.7719], ["O", 0.363, 0.3223, 0.7409], ["O", 0.7937, 0.0943, 0.6148], ["Sc", 0.4989, 0.3183, 0.6244], ["O", 0.255, 0.2781, 0.9057], ["O", 0.2749, 0.8951, 0.9567], ["Si", 0.9377, 0.5904, 0.8241], ["Sc", 0.8335, 0.7198, 0.5561], ["Si", 0.0431, 0.4118, 0.7659], ["Sc", 0.4119, 0.1156, 0.849], ["Sc", 0.1445, 0.3752, 0.638], ["O", 0.375, 0.7506, 0.8941], ["O", 0.5312, 0.6597, 0.5291], ["Si", 0.976, 0.5731, 0.694], ["O", 0.5182, 0.8423, 0.9565], ["O", 0.6923, 0.6788, 0.5958], ["O", 0.5637, 0.6161, 0.9084], ["O", 0.8118, 0.6559, 0.8158], ["O", 0.8673, 0.391, 0.459], ["Si", 0.7597, 0.1028, 0.8203], ["O", 0.632, 0.1664, 0.5474], ["Sc", 0.6335, 0.0194, 0.5826], ["O", 0.1323, 0.6781, 0.5425], ["O", 0.7256, 0.7547, 0.883], ["O", 0.4598, 0.9484, 0.6685], ["O", 0.1755, 0.1937, 0.4774], ["Sc", 0.0735, 0.6391, 0.5963], ["Si", 0.1624, 0.7414, 0.8342], ["O", 0.5152, 0.8915, 0.5702], ["O", 0.6885, 0.9071, 0.6287], ["Sc", 0.4086, 0.9126, 0.9165], ["O", 0.999, 0.0803, 0.7192], ["O", 0.1345, 0.4661, 0.927], ["O", 0.3988, 0.8541, 0.4632], ["O", 0.9259, 0.712, 0.5028], ["O", 0.3534, 0.501, 0.8985], ["O", 0.0535, 0.5008, 0.7283], ["Sc", 0.7308, 0.5741, 0.8795], ["O", 0.0529, 0.9929, 0.4827], ["O", 0.605, 0.972, 0.477], ["Sc", 0.8862, 0.4615, 0.5221], ["O", 0.5488, 0.3435, 0.6893], ["Sc", 0.7089, 0.4338, 0.6809], ["O", 0.0364, 0.5196, 0.4891], ["Sc", 0.6009, 0.5369, 0.5786], ["Si", 0.7217, 0.3035, 0.8728], ["Si", 0.1984, 0.1469, 0.9121], ["O", 0.6908, 0.9756, 0.823], ["Sc", 0.1951, 0.7567, 0.6924], ["O", 0.3518, 0.8154, 0.7219], ["Sc", 0.5264, 0.8319, 0.5141], ["O", 0.0812, 0.1243, 0.8845], ["Si", 0.423, 0.6229, 0.9124], ["O", 0.1728, 0.3816, 0.7839], ["O", 0.8272, 0.9015, 0.4543], ["Sc", 0.9565, 0.4474, 0.9185], ["O", 0.9248, 0.8852, 0.8824], ["O", 0.7072, 0.2125, 0.9129], ["O", 0.9154, 0.9197, 0.6574], ["O", 0.9282, 0.5615, 0.5695]]}, "definitions": "The barrier for holes is the channel's valence edge less the insulator's, and that for electrons is the insulator's conduction edge less the channel's. By our own rule, the glass's valence edge passes over one filled level for every 20 anions, which in oxides usually puts it 0.2 to 0.7 eV under the highest, and with nitrogen can put it further. Its conduction edge passes over up to as many empty levels that are spread over fewer than ten atoms.", "run_times": ["r²SCAN and HSE06 on the channel's crystal in our DFT code (8 atoms): 46 s on 16 vCPUs (Intel Xeon).", "melt, quench and vibrations of the glass with PET-MAD, 6 runs (110 atoms): 1,724 to 2,504 s each on 4 vCPUs (AMD EPYC).", "r²SCAN relaxation of the glass in our DFT code, 6 runs (110 atoms): 144 to 370 s each on 16 vCPUs (AMD EPYC, Intel Xeon).", "levels of the glass in our DFT code, once with HSE06 and twice with dielectric-dependent PBE0, 6 runs (110 atoms): 204 to 1,012 s each on 16 vCPUs (AMD EPYC).", "melt and quench of the insulator on the channel with PET-MAD, 10 runs (243 atoms): 618 to 1,673 s each on 16 vCPUs (AMD EPYC, Intel Xeon).", "r²SCAN relaxation of the stack in our DFT code, 10 runs (243 atoms): 191 to 976 s each on 16 vCPUs (AMD EPYC, Intel Xeon)."]}